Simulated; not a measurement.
{"fragment": "Ta", "formula": "Ta", "face": "TaSi₂(10-12)", "about": "Part of a network of reactions for the thermal atomic layer deposition of TaSi2 on itself. The slab was cut from the crystal at rev-vdW-DF2's lattice (a = 4.800, c = 6.586 Å), and is 7.6 Å thick, with its lowest 52% of atoms held and Si outermost. In rev-vdW-DF2 it had the lowest surface energy of 24 endings of 6 low-index faces that aren't polar, each in its smallest cell, at chemical potentials midway between those of the film's equilibria with its two neighbouring solids. In rev-vdW-DF2's tests of this slab with Cl, CO and an adatom, a finer k-mesh than the energies' moved an energy of adsorption by up to 0.009 eV (0.6%), a wider cell (where the site was the same) by 0.01 eV (0.7%), and more held layers by 0.06 eV (3.8%), where the percentages are of those energies' mean size.", "method": "Plane-wave PAW DFT. rev-vdW-DF2 made the structures and vibrations, from starts that learned potentials proposed, and r²SCAN+rVV10, optB88-vdW and RPBE are single points on those structures. optB88-vdW is close kin to rev-vdW-DF2, so their agreement shows little, and RPBE has no dispersion, so it binds large fragments too weakly. A star marks what is adsorbed. Each fragment is alone in its cell on a clean face, where a film that grows is crowded and rough. Energies are electronic, with no zero-point energy unless they say so. The slab is Ta27Si60, with its lowest 45 atoms held, in a cell of 1.53 nm² by 22.5 Å, with a dipole correction. Its k-mesh is 2×2 shifted for structures and 3×3 shifted for energies, which are extrapolated from a Gaussian smearing of 0.2 eV. Each energy had a search for lower electronic states. rev-vdW-DF2's also tested for a magnet, and the other methods have spin only where it found one. Free molecules and solids were relaxed in rev-vdW-DF2 too, in cells and meshes of their own, and each method has one cutoff for them and the slab. Atoms count as bonded within 1.22 times the sum of their covalent radii plus 0.1 Å, and hollows of different stacking aren't told apart. Wavenumbers are with the slab held still, so by the reduced mass the stretch of a bond to one of its atoms is too low, by up to about half where that atom is much the lighter.", "search": "The learned potential PET-MAD relaxed 32 starts, which were made by docking it at random sites. Another learned potential relaxed 48 more starts. DFT relaxed 2 of the proposed structures.", "known_errors": ["Against 9 binding energies of H, O and small molecules on Ru, Rh and Ir, derived from measurements, the mean absolute error was 0.33 eV (29% of the mean size) in rev-vdW-DF2, 0.49 (43%) in r²SCAN+rVV10, 0.33 (29%) in optB88-vdW and 0.29 (25%) in RPBE. In rev-vdW-DF2, all of them were too strong. RPBE's error is mostly that of NH₃ and two alkanes, which it binds too weakly or not at all. In rev-vdW-DF2, 7 differences between them of over 0.2 eV (0.61 on average) were 25% off, and 100% had the right sign. So rev-vdW-DF2 missed our pass mark (0.2 eV and 25%, with differences under 50% off and 85% right in sign). Trends between faces are barely tested. No measured case had a halogen, a precursor or a large ligand, or was on Mo or a compound.", "A random 75 early fragments were searched again, about three times as hard and from another seed. In rev-vdW-DF2 that found a state over 0.1 eV lower (3% of a mean formation energy) in 6 of them, by at most 0.8 eV. The larger ones among them had had about 50 to 65 starts on PET-MAD, where later ones have 112."], "formation_energy_eV": {"reaction": "Ta(solid) → Ta*", "rev-vdW-DF2": 0.92, "r²SCAN+rVV10": 0.87, "optB88-vdW": 0.95, "RPBE": 0.74, "range": "0.21 eV, 24% of their mean size (0.08 eV without RPBE)", "signs": "agree"}, "in_rev-vdW-DF2": {"bonded": "Ta to 5 Si and 2 Ta", "bonds_to_the_slab_Å": {"Ta1–Si(s)": [2.44, 2.53, 2.61, 2.65, 2.7], "Ta1–Ta(s)": [3.0, 3.16]}, "bader_charge_e": 0.6, "work_function_eV": {"clean": 4.94, "with_it": 4.57}, "d_band_centre_of_the_bonded_atoms_when_clean_eV": 0.62, "largest_move_of_a_slab_atom_Å": 0.3, "wavenumbers_cm-1": "89 136 158", "poses_and_their_eV_above_it_on_the_structures_mesh": [["Ta to 5 Si and 2 Ta", 0.0], ["Ta to 3 Si and 3 Ta", 0.16]], "structure_Å": "Ta1 0.00 0.00 0.74; Si(s) -0.14 0.16 -1.69; Ta(s) -2.52 -0.74 -0.72; Ta(s) 0.63 2.70 -0.76; Si(s) 1.70 -1.38 -0.68; Si(s) -0.72 -2.49 0.01; Si(s) 2.37 0.95 0.02; Si(s) -1.77 1.70 0.14"}, "run_times": ["a search for a fragment's poses with the learned potential PET-MAD (88 atoms): 89 s on 16 vCPUs (AMD EPYC).", "relaxations with a learned potential, and not DFT (88 atoms): 6 s on one shared H100.", "rev-vdW-DF2 relaxation of a slab, 3 runs (87 to 88 atoms): 36 to 145 s each on 16 vCPUs (AMD EPYC).", "rev-vdW-DF2 single point on a slab, with a search for lower electronic states, 3 runs (87 to 88 atoms): 24 to 279 s each on 16 vCPUs (AMD EPYC).", "r²SCAN+rVV10 single point on a slab, with a search for lower electronic states, 2 runs (87 to 88 atoms): 109 to 169 s each on 16 vCPUs (AMD EPYC).", "optB88-vdW single point on a slab, with a search for lower electronic states, 2 runs (87 to 88 atoms): 45 to 62 s each on 16 vCPUs (AMD EPYC).", "RPBE single point on a slab, with a search for lower electronic states, 2 runs (87 to 88 atoms): 39 to 54 s each on 16 vCPUs (AMD EPYC).", "rev-vdW-DF2 force constants of an adsorbate by finite differences in the DFT code (88 atoms): 125 s on 16 vCPUs (AMD EPYC)."]}